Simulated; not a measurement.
{"formula": "Ge4SeS3", "space_group": "P-1", "property": "a dopant's or impurity's charge states, levels and formation energy", "of": {"defect": "As on Ge's site", "site": ["Ge", "2i", 0.2426, 0.8629, 0.371]}, "series": ["Guests on Ge's site in Ge4SeS3 (P-1)", "As on Ge's site in different crystals"], "results": {"r²SCAN+rVV10": {"method": {"name": "r²SCAN+rVV10 supercell at one k-point, searched from several starting structures in PBEsol, corrected for its size, and set against HSE06's band edges, with the energies of the states that are stable or nearly so from a larger supercell of 144 atoms at four k-points", "program": "VASP 6.6.1 for the supercells and the alignment of the band edges, and our DFT code for the host's permittivities, gap in HSE06 and competing phases, with our own scripts for the search, the relaxations and the size correction", "known_error": "As it's run here, 16 levels of single donors were 0.12 eV from measured ones on average, or 39% of their mean depth. It gave no value for 4 more, which may be the harder ones. The tests of the method as it's run here weren't blind: the calculation, and our rules for which values count, were refined after results on those cases had been seen, though nothing was fitted to them. With earlier builds and no larger supercell, a blind test missed our pass mark on 20 donors, whose depths were 0.15 eV from measured ones on average (75% of the mean depth). Formation energies were checked only for 8 interstitial 3d metals in Si, and were 0.43 eV (16%) from measured ones on average, and mostly too low.", "formation_energies": "They are VASP's, all lowered by 0.01 eV, which is our DFT code's difference from it on single points at a charge of +1, each with its own elements. That is because VASP's PAW files here are lighter."}, "values": {"host_band_gap_in_HSE06_eV": 1.62, "stable_charges": [1, -1], "transition_levels": [{"charges": "+1/-1", "above_valence_band_eV": 1.01, "below_conduction_band_eV": 0.61}], "formation_energy_with_fermi_level_at_valence_band_top_eV": {"+1": 0.29, "0": 1.49, "-1": 2.31}, "formation_energy_with_fermi_level_in_mid_gap_eV": 1.1, "growth_for_these_energies": {"favours_the_defect": "most", "chemical_potentials_from_elements_at_0_K_eV": {"As": -0.16, "Ge": 0.0}, "in_equilibrium_with": ["the phases into which the crystal would decompose, in its place", "elemental Ge", "solid GeAsS (structure by analogy)", "solid GeS₂ from the Materials Project"]}, "capture_of_a_carrier": {"charge_before": -1, "captures": "hole", "zero_phonon_line_eV": 0.82, "relaxation_energy_eV": null, "mean_phonon_energy_meV": null, "huang_rhys_factor": null, "classical_barrier_to_nonradiative_capture_eV": null, "emission_peak_if_radiative_eV": null, "emission_width_at_300_K_eV": null}}, "bader_charges": {"method": "Bader's partition of r²SCAN+rVV10's density in our DFT code, on VASP's structures and spins, in units of e. They are usually much smaller than formal charges.", "by_the_cell's_charge": {"+1": {"guest": 0.77, "atom_that_it_replaces": 0.8, "nearest_neighbours": [{"element": "Se", "count": 1, "mean_charge": -0.52, "in_the_perfect_crystal": -0.68}, {"element": "S", "count": 2, "mean_charge": -0.72, "in_the_perfect_crystal": -0.86}]}, "−1": {"guest": 0.28, "atom_that_it_replaces": 0.8, "nearest_neighbours": [{"element": "Ge", "count": 1, "mean_charge": 0.67, "in_the_perfect_crystal": 0.8}, {"element": "Se", "count": 1, "in_the_perfect_crystal": -0.68}, {"element": "S", "count": 1, "in_the_perfect_crystal": -0.86}]}}}, "second_code": {"method": "Our DFT code repeated the stable states in r²SCAN+rVV10 as single points on VASP's structures and spins, with its own PAW files and its own energies of the elements. It then searched each for a lower electronic state, with the spin free and the atoms held. The structures, the band edges, any change in a larger supercell and any hydrogen-like estimate are taken from the first calculation, so those aren't checked.", "levels_above_valence_band": {"(+1/−1)": {"VASP_eV": 1.01, "dft_eV": 1.02, "difference_as_percent_of_the_gap": 0.9}}, "formation_energy_from_the_elements_in_mid_gap": {"VASP_eV": 0.94, "dft_eV": 0.94, "difference_as_percent": -0.6}, "search_by_charge": {"+1": "It found no state more than 0.05 eV lower.", "−1": "It found no state more than 0.05 eV lower."}}}, "HSE06": {"method": {"name": "HSE06 supercell at one k-point, with the atoms relaxed from where r²SCAN+rVV10 left them after a search in PBEsol, and corrected for its size, with r²SCAN+rVV10's changes of energy in a larger supercell of 144 atoms at four k-points", "program": "Our DFT code, after the semilocal runs in VASP 6.6.1, with our own scripts for the search, the relaxations and the size correction", "known_error": "As it's run here, 19 levels of single donors were 0.10 eV from measured ones on average, or 32% of their mean depth. It gave no value for 1 more, which may be the harder ones. The tests of the method as it's run here weren't blind: the calculation, and our rules for which values count, were refined after results on those cases had been seen, though nothing was fitted to them. With an earlier build of VASP, no larger supercell and the atoms held, a blind test missed our pass mark on 20 donors, whose depths were 0.13 eV from measured ones on average (59% of the mean depth)."}, "values": {"host_band_gap_eV": 1.64, "stable_charges": [1, -1], "transition_levels": [{"charges": "+1/-1", "above_valence_band_eV": 1.05, "below_conduction_band_eV": 0.58}]}}, "DD-RSH-CAM": {"method": {"name": "DD-RSH-CAM supercell at one k-point, with the atoms relaxed from where r²SCAN+rVV10 left them after a search in PBEsol, and corrected for its size, with r²SCAN+rVV10's changes of energy in a larger supercell of 144 atoms at four k-points", "program": "Our DFT code, after the semilocal runs in VASP 6.6.1, with our own scripts for the search, the relaxations and the size correction", "known_error": "As it's run here, 20 levels of single donors were 0.15 eV from measured ones on average, or 50% of their mean depth, and mostly too deep. The tests of the method as it's run here weren't blind: the calculation, and our rules for which values count, were refined after results on those cases had been seen, though nothing was fitted to them. With an earlier build of VASP, no larger supercell and the atoms held, a blind test missed our pass mark on 17 donors, whose depths were 0.19 eV from measured ones on average (79% of the mean depth)."}, "values": {"host_band_gap_eV": 1.57, "stable_charges": [1, -1], "transition_levels": [{"charges": "+1/-1", "above_valence_band_eV": 1.04, "below_conduction_band_eV": 0.53}]}}}, "formation_energy_from_the_elements_in_mid_gap": {"about": "The guest comes from its element at 0 K, and any atom that it replaces returns to its own, so no compound limits their chemical potentials. The Fermi level is in the middle of HSE06's gap, and each method has its own lowest charge there. The elements have r²SCAN's structures and magnetic orders in each method, but for weak moments and moves worth under 0.05 eV, and any change that r²SCAN found in a larger supercell is added in each. Unless it's noted otherwise, the r²SCAN and rev-vdW-DF2 values are VASP's, shifted by our DFT code's difference from it on single points in r²SCAN. The HSE06 value comes from the same code and supercells as its levels, with no dispersion forces. The rev-vdW-DF2 value comes from single points in VASP on r²SCAN's structures and spins, at each charge within 0.5 eV of the lowest in r²SCAN. HSE06's and rev-vdW-DF2's formation energies haven't been checked against measurements.", "r²SCAN+rVV10": {"program": "VASP, shifted towards our DFT code", "charge": 1, "energy_eV": 0.94}, "HSE06": {"program": "our DFT code", "charge": 1, "energy_eV": 0.92, "by_charge_with_fermi_level_at_valence_band_top_eV": {"+1": 0.1, "−1": 2.21}}, "rev-vdW-DF2": {"program": "VASP, shifted towards our DFT code", "charge": 1, "energy_eV": 0.98}, "agreement": {"on_the_sign": "they agree", "spread_eV": 0.06, "spread_as_percent_of_the_mean_size": 6}}, "explaining_quantities": {"about": "These are for the first supercell, and the charges that came out stable, except those whose energy is only an estimate. Each functional relaxes from the last one's structure, and stops once it's predicted to gain under 8 meV more (16 in r²SCAN, after its first step), so distances may be a few hundredths of an Å off its own minimum, or still the last one's. One k-point can split bonds that should be equal, by as much as 6% for a soft centre in a narrow gap, and so a splitting of that size doesn't show a real distortion. A guest's move off its site may be false too. Orbitals are Kohn–Sham ones at the supercell's one k-point, which misses the band edges, and count from that functional's own valence-band top with no correction for the cell's charge, so they aren't transition levels. The nearest atoms needn't all be bonded.", "host_band_edges_on_r²SCAN+rVV10's_structure_with_the_mean_potentials_aligned": {"r²SCAN+rVV10": {"valence_band_top_eV": 0.0, "conduction_band_bottom_eV": 1.24}, "HSE06": {"valence_band_top_eV": -0.19, "conduction_band_bottom_eV": 1.43}}, "host_static_permittivity_in_r²SCAN_principal_values": [16.8, 17.2, 20.9], "r²SCAN+rVV10": {"moments_and_shares": "within VASP's atomic spheres", "nearest_atoms_of_the_replaced_atom_Å": {"S": [2.42, 2.44], "Se": [2.54]}, "by_charge": {"+1": {"no_atom_moved_in_this_functional": true, "nearest_atoms_Å": {"S": [2.28, 2.3], "Se": [2.43]}, "guest_off_its_site_Å": 0.22, "largest_move_of_a_host_atom_Å": 0.14, "the_cell's_moment_μB": 0, "highest_filled_orbital": {"eV": -0.26, "percent_on_the_guest": 0}, "lowest_empty_orbital": {"eV": 1.24, "percent_on_the_guest": 8}}, "-1": {"nearest_atoms_Å": {"S": [2.34], "Se": [2.46], "Ge": [2.59]}, "guest_off_its_site_Å": 0.82, "largest_move_of_a_host_atom_Å": 0.5, "the_cell's_moment_μB": 0, "highest_filled_orbital": {"eV": 0.09, "percent_on_the_guest": 24}, "lowest_empty_orbital": {"eV": 1.29, "percent_on_the_guest": 7}}}}, "HSE06": {"moments_and_shares": "Hirshfeld's and Voronoi's, in our DFT code", "nearest_atoms_of_the_replaced_atom_Å": {"S": [2.42, 2.43], "Se": [2.54]}, "by_charge": {"+1": {"nearest_atoms_Å": {"S": [2.28, 2.3], "Se": [2.43]}, "guest_off_its_site_Å": 0.2, "largest_move_of_a_host_atom_Å": 0.15, "the_cell's_moment_μB": 0, "highest_filled_orbital": {"eV": -0.26, "percent_on_the_guest": 0}, "lowest_empty_orbital": {"eV": 1.64, "percent_on_the_guest": 7}}, "-1": {"nearest_atoms_Å": {"S": [2.31], "Se": [2.42], "Ge": [2.6]}, "guest_off_its_site_Å": 0.82, "largest_move_of_a_host_atom_Å": 0.5, "the_cell's_moment_μB": 0, "highest_filled_orbital": {"eV": 0.08, "percent_on_the_guest": 24}, "lowest_empty_orbital": {"eV": 1.71, "percent_on_the_guest": 5}}}}, "DD-RSH-CAM": {"moments_and_shares": "Hirshfeld's and Voronoi's, in our DFT code", "nearest_atoms_of_the_replaced_atom_Å": {"S": [2.42, 2.44], "Se": [2.54]}, "by_charge": {"+1": {"nearest_atoms_Å": {"S": [2.28, 2.3], "Se": [2.43]}, "guest_off_its_site_Å": 0.21, "largest_move_of_a_host_atom_Å": 0.15, "the_cell's_moment_μB": 0, "highest_filled_orbital": {"eV": -0.26, "percent_on_the_guest": 0}, "lowest_empty_orbital": {"eV": 1.6, "percent_on_the_guest": 7}}, "-1": {"nearest_atoms_Å": {"S": [2.32], "Se": [2.43], "Ge": [2.62]}, "guest_off_its_site_Å": 0.82, "largest_move_of_a_host_atom_Å": 0.49, "the_cell's_moment_μB": 0, "highest_filled_orbital": {"eV": 0.08, "percent_on_the_guest": 24}, "lowest_empty_orbital": {"eV": 1.66, "percent_on_the_guest": 4}}}}}, "structure": {"host": {"relaxed_in": "r²SCAN+rVV10", "relaxed_by": "our DFT code", "cell": {"a": 5.773, "b": 5.773, "c": 11.269, "alpha": 101.96, "beta": 101.63, "gamma": 101.46}, "sites": [["Ge", "2i", 0.1141, 0.2519, 0.1172], ["Ge", "2i", 0.2436, 0.6238, 0.6297], ["Ge", "2i", 0.2426, 0.8629, 0.371], ["Ge", "2i", 0.3783, 0.2491, 0.8775], ["Se", "2i", 0.299, 0.2985, 0.3499], ["S", "2i", 0.1939, 0.2135, 0.657], ["S", "2i", 0.2077, 0.6946, 0.1495], ["S", "2i", 0.2966, 0.8087, 0.8512]], "starting_structure": "an ordered model of a disordered alloy, made by putting other elements into a structure from the Materials Project or the Crystallography Open Database and relaxing it with the learned potential PET-OMat"}, "defect_in_r²SCAN+rVV10": {"supercell_vectors_Å": [[2.353, -11.303, 0.0], [-11.546, -0.059, -0.001], [-3.515, 2.827, -10.665]], "the_16_nearest_atoms_from_the_guest_by_charge_Å": {"+1": [["S", -2.24, -0.43, -0.16], ["S", 0.54, -0.4, -2.2], ["Se", -0.07, 2.43, -0.07], ["Se", 1.12, -3.18, -0.03], ["S", 3.47, -0.4, -0.1], ["Ge", -2.11, -2.89, 0.19], ["S", -1.26, 1.08, 3.24], ["Ge", -0.24, -2.17, 2.97], ["Ge", 2.14, 0.76, 2.96], ["Ge", 2.51, 2.83, 0.18], ["Ge", 2.99, 0.01, -2.46], ["Ge", -2.89, 0.03, -2.58], ["Ge", 0.61, -2.88, -2.53], ["Ge", -0.63, 2.86, -2.61], ["Se", 2.27, -1.77, 3.14], ["S", -1.76, -3.27, -2.19]], "-1": [["S", -0.08, -0.66, -2.24], ["Se", -1.01, 2.23, -0.1], ["Ge", 1.56, 2.07, 0.05], ["S", 2.92, -0.92, -0.35], ["Ge", 1.29, 0.44, 2.84], ["S", -3.3, -0.63, -0.26], ["Se", 0.36, -3.48, -0.18], ["Ge", 2.33, -0.44, -2.65], ["S", 2.06, 1.96, -2.33], ["Ge", -1.07, -2.43, 2.74], ["S", -2.1, 0.81, 3.09], ["Se", 1.46, -2.07, 2.97], ["Ge", -1.42, 2.53, -2.64], ["Ge", -0.2, -3.1, -2.62], ["Ge", -2.98, -2.93, 0.03], ["Ge", -3.58, -0.33, -2.56]]}}}, "notes": {"on all the methods": ["Charges from +3 to −1 were calculated, in a supercell of 64 atoms whose images lie 11.5 Å apart. There, at one mean-value k-point, away from Γ, VASP relaxed 95 defect structures with PBEsol, and then, with r²SCAN+rVV10, the best at each charge that the defect held. A relaxation stops, often at its first step in the second functional, once it is predicted to gain under 4 meV more in the first or 8 meV in the second (16 after its first step), and that gain is counted. One that runs out of steps may have up to 50 meV left. The size correction (after Kumagai and Oba) uses a static permittivity of 17 to 21 by axis. Of the structures in PBEsol, 28 began from random distortions on the reported site, at charges of +1, 0 and −1. Where PBEsol left other forms near the best there, the lowest few were relaxed in r²SCAN+rVV10 too. Last, three in PBEsol began from the best structure of a nearby charge. That stage, with its finds carried to nearby charges, lowered the first supercell's own state by 0.28 eV at 0. Each of three sites of Ge had its own search through the charges. The numbers here are for the site Ge3, on which the defect costs least in r²SCAN+rVV10, to within 0.05 eV, at a charge of −1. Of the four sites that Ge has, only three were calculated.", "The levels on the other sites are only for information, and are from r²SCAN+rVV10's energies in the first supercell, counted from HSE06's valence-band top. On Ge1 it costs 0.03 eV more in mid-gap, and has (+1/−1) at 0.97 eV. On Ge4 it costs 0.09 eV more in mid-gap, and has (+1/−1) at 0.96 eV.", "Only the nearest neighbours are listed, so longer bonds may be left out.", "An element's sites are numbered in the order in which the structure lists them.", "Every value leaves out spin–orbit coupling, which in r²SCAN+rVV10 hardly changes the host's gap.", "The host was relaxed with its symmetry kept. On a coarser k-mesh that both codes took, VASP's gap with the supercell's PAW files differs from our DFT code's in HSE06 by +0.005 eV (+0.3%), and in DD-RSH-CAM by +0.045 eV (+2.9%). The conduction-band bottom is set by our DFT code's gap, so depths below it from VASP's cells would change by as much against VASP's own.", "DD-RSH-CAM's share of exact exchange comes from the electronic permittivity in r²SCAN, and wasn't made self-consistent. Fitted to the screening in the random-phase approximation on r²SCAN's bands, its inverse range is 1.26 Å⁻¹.", "The search can still miss a lower structure. In 91 settled defects of a random sample, twelve further random starting structures at each charge that they held lowered the least energy at some Fermi level by over 0.1 eV in 11, in r²SCAN's first supercell. The median of those falls was 0.4 eV (17% of the gap), and the largest 1.9 eV. Counting unstable charges too, 27 of 424 states fell by over 0.1 eV. This record's values include no such further random structures.", "At a charge of 0, the stage with random starts replaced the search's earlier state, for a gain of under 0.5 eV. That earlier state didn't go on to any larger supercell or hybrid, where it could be the lower. ", "To scale any error here, 0.1 eV is 6.2% of this crystal's gap in HSE06. The tests and other runs of ours that the methods' notes cite mostly used earlier builds of the programs."], "on r²SCAN+rVV10": ["Aligned by the mean electrostatic potential, HSE06's valence-band top lies 0.19 eV below r²SCAN+rVV10's, and its conduction-band bottom 0.19 eV above r²SCAN+rVV10's, whose gap is 1.24 eV with the supercell's settings. Unless it is said below, a deep level stays put while those edges move, so its depth changes by that edge's shift.", "With r²SCAN+rVV10, VASP also relaxed the states that are stable or nearly so in a larger supercell, of 144 atoms whose images lie 15.3 Å apart, and corrected them likewise. That changed their energies by −0.02 eV at +1, 0.00 eV at 0 and −0.01 eV at −1. In that cell they and the perfect crystal were last relaxed with four k-points in place of one, which by itself changed their energies by up to 0.01 eV. The results include those changes, while the structures and the relaxation that follows a capture are the first cell's. Any other charge takes the change of the nearest one that was repeated. Counting from the valence-band top, the first cell alone gave (+1/−1) at 1.00 eV.", "The level (+1/−1) takes more than one electron at once (negative U), and there the charge 0 lies 0.19 eV higher.", "At a charge of +1, it has 2 S at 2.29 Å and 1 Se at 2.43 Å, where Ge had 2 S at 2.42 Å and 1 Se at 2.54 Å. At a charge of −1, it has 1 S at 2.34 Å, 1 Se at 2.46 Å and 1 Ge at 2.59 Å, where Ge had 2 S at 2.42 Å and 1 Se at 2.54 Å (of which 1 S is now 3.37 Å away), and lies 0.8 Å off the site.", "These energies put the crystal 27 meV per atom above its competing phases of other formulas, which is within the functional's error, so it is taken as level with them, which narrows the chemical potentials' range or fixes them.", "At a charge of −1 the defect can capture a hole from the valence-band top, which frees 0.82 eV. The atoms then move, by 11.5 amu^½ Å in mass-weighted distance. Any error in HSE06's gap passes into these energies. This capture is at the level (0/−1), 0.82 eV above the valence-band top and 0.80 eV below the conduction-band bottom. That isn't among the levels above, since the state at a charge of 0 misses being stable by 0.19 eV where it comes nearest. In that state, with one unpaired electron and 61% of the atoms' spin on one As and one Se, it has 2 S at 2.29 Å and 1 Se at 2.83 Å, where Ge had 2 S at 2.42 Å and 1 Se at 2.54 Å. With the atoms held, the captured hole's level lies near its band as the supercell's own run has that, which needn't be at the edge from which these energies count. So it may be mixed with that band's states, which would weaken the forces, and the relaxation energy, the phonons' energy, the Huang–Rhys factor, the barrier and any emission aren't settled. In our tests of an earlier version of this method in GaN, emission peaks were 0.15 to 0.9 eV too low, or 4 to 26% of its gap. This capture's relaxation rests on one k-point in the first supercell, and has no usable check on more. ", "The chemical potentials rest on energies at 0 K in r²SCAN+rVV10, by our DFT code, of the elements, the host and any competing phases, each relaxed within its symmetry and searched for lower magnetic states in small cells. Those phases were picked from lists of known and predicted crystals by earlier calculations and learned potentials' estimates, so one may have been missed. Unmeasured cells that seem to be only the host with a little of the guest weren't counted.", "The potentials depend on a compound of which our lists have no measured structure. If it isn't really so stable, the defect would usually cost less."], "on HSE06": ["Our DFT code then relaxed the perfect cell and three of the defect's structures in HSE06, on the same lattice but without dispersion forces. The perfect cell's atoms moved by up to 0.02 Å, which gained 0.02 eV, and the defect's structures were given the same moves beforehand. The valence-band top and the gap of 1.64 eV are HSE06's by our DFT code for the crystal's own cell, whose atoms were relaxed likewise, but on a k-mesh and with its symmetry kept. That widened the gap by 0.02 eV.", "At each structure's end our DFT code searched for a lower electronic state, with the net spin free. The atoms were held in that search, so it can miss a state that is lower only once they have moved. For the states that count it found none more than 0.03 eV lower.", "With r²SCAN+rVV10, VASP also relaxed the states that are stable or nearly so in a larger supercell, of 144 atoms whose images lie 15.3 Å apart, and corrected them likewise. That changed their energies by −0.02 eV at +1, 0.00 eV at 0 and −0.01 eV at −1. In that cell they and the perfect crystal were last relaxed with four k-points in place of one, which by itself changed their energies by up to 0.01 eV. HSE06 wasn't run in that cell, and its energies at those charges are given the same changes. Any other charge takes the change of the nearest one that was repeated.", "As the Fermi level rises through the gap, the defect's charge goes from +1 to −1. (+1/−1) lies 1.05 eV above the valence-band top and 0.58 eV below the conduction-band bottom. It takes more than one electron at once (negative U), and there the charge 0 lies 0.24 eV higher.", "Counting from the valence-band top, the study from r²SCAN+rVV10's energies, in HSE06's gap of 1.62 eV on r²SCAN's structure, has (+1/−1) at 1.01 eV.", "At a charge of +1, it has 2 S at 2.29 Å and 1 Se at 2.43 Å, where Ge had 2 S at 2.42 Å and 1 Se at 2.54 Å. At a charge of −1, it has 1 S at 2.31 Å, 1 Se at 2.42 Å and 1 Ge at 2.60 Å, where Ge had 2 S at 2.42 Å and 1 Se at 2.54 Å (of which 1 S is now 3.37 Å away), and lies 0.8 Å off the site.", "The defect's own relaxation in HSE06 gained 0.01 eV at +1, 0.02 eV at 0 and 0.02 eV at −1.", "The following capture's numbers are only for information, and aren't settled, since one of its two states isn't counted as stable. At a charge of 0 the defect can capture an electron from the conduction-band bottom, which frees 0.82 eV. The atoms then move, by 11.7 amu^½ Å in mass-weighted distance, and give 0.75 eV to phonons, so the emission peaks at 0.07 eV. Of that relaxation, 0.07 eV is the correction for the cell's size, mostly for the ions' polarisation beyond it. The motion and its forces are only those within the cell. Any error in HSE06's gap passes into these energies. So this capture's relaxation probably includes a step from one well to another, which one pair of parabolas doesn't describe, and no phonon energy, Huang–Rhys factor, barrier or width is given. This capture is at the level (0/−1), 0.81 eV above the valence-band top and 0.82 eV below the conduction-band bottom. That isn't among the levels above, since the state at a charge of 0 misses being stable by 0.24 eV where it comes nearest. In that state, with one unpaired electron and 40% of the atoms' spin on one As, it has 2 S at 2.28 Å and 1 Se at 2.89 Å, where Ge had 2 S at 2.42 Å and 1 Se at 2.54 Å, and lies 0.3 Å off the site."], "on DD-RSH-CAM": ["Our DFT code then relaxed the perfect cell and three of the defect's structures in DD-RSH-CAM, on the same lattice but without dispersion forces. The perfect cell's atoms moved by up to 0.01 Å, which gained 0.01 eV, and the defect's structures were given the same moves beforehand. The valence-band top and the gap of 1.57 eV are DD-RSH-CAM's by our DFT code for the crystal's own cell, whose atoms were relaxed likewise, but on a k-mesh and with its symmetry kept. That widened the gap by 0.01 eV. DD-RSH-CAM's share of exact exchange falls from 100% at short range to 9% at long range, which is the inverse of the crystal's electronic permittivity, and is half way between at 0.4 Å.", "At each structure's end our DFT code searched for a lower electronic state, with the net spin free. The atoms were held in that search, so it can miss a state that is lower only once they have moved. For the states that count it found none more than 0.03 eV lower.", "With r²SCAN+rVV10, VASP also relaxed the states that are stable or nearly so in a larger supercell, of 144 atoms whose images lie 15.3 Å apart, and corrected them likewise. That changed their energies by −0.02 eV at +1, 0.00 eV at 0 and −0.01 eV at −1. In that cell they and the perfect crystal were last relaxed with four k-points in place of one, which by itself changed their energies by up to 0.01 eV. DD-RSH-CAM wasn't run in that cell, and its energies at those charges are given the same changes. Any other charge takes the change of the nearest one that was repeated.", "As the Fermi level rises through the gap, the defect's charge goes from +1 to −1. (+1/−1) lies 1.04 eV above the valence-band top and 0.53 eV below the conduction-band bottom. It takes more than one electron at once (negative U), and there the charge 0 lies 0.24 eV higher.", "Counting from the valence-band top, the study from r²SCAN+rVV10's energies, in HSE06's gap of 1.6 eV, has (+1/−1) at 1.01 eV. That puts (+1/−1) 0.61 eV below HSE06's conduction-band bottom.", "At a charge of +1, it has 2 S at 2.29 Å and 1 Se at 2.43 Å, where Ge had 2 S at 2.42 Å and 1 Se at 2.54 Å. At a charge of −1, it has 1 S at 2.32 Å, 1 Se at 2.43 Å and 1 Ge at 2.62 Å, where Ge had 2 S at 2.42 Å and 1 Se at 2.54 Å (of which 1 S is now 3.36 Å away), and lies 0.8 Å off the site.", "The defect's own relaxation in DD-RSH-CAM gained 0.01 eV at +1, 0.02 eV at 0 and 0.02 eV at −1.", "The following capture's numbers are only for information, and aren't settled, since one of its two states isn't counted as stable. At a charge of −1 the defect can capture a hole from the valence-band top, which frees 0.81 eV. The atoms then move, by 11.6 amu^½ Å in mass-weighted distance, and give 0.57 eV to phonons, so the emission peaks at 0.24 eV. Of that relaxation, 0.05 eV is the correction for the cell's size, mostly for the ions' polarisation beyond it. The motion and its forces are only those within the cell. By the forces that set off that motion, the phonons' mean energy is 12 meV, and so the Huang–Rhys factor is 48. That makes the band 0.19 eV wide at half its height in the cold, and 0.41 eV at 300 K. The two states' parabolas cross 0.02 eV up, which is the classical barrier to capture without light. Any error in DD-RSH-CAM's gap passes into these energies. This capture is at the level (0/−1), 0.81 eV above the valence-band top and 0.77 eV below the conduction-band bottom. That isn't among the levels above, since the state at a charge of 0 misses being stable by 0.24 eV where it comes nearest. In that state, with one unpaired electron and 37% of the atoms' spin on one As, it has 2 S at 2.28 Å and 1 Se at 2.86 Å, where Ge had 2 S at 2.42 Å and 1 Se at 2.54 Å, and lies 0.3 Å off the site."]}, "run_times": ["HSE06 single point, with a search for lower states, in our DFT code, 2 runs (64 atoms): 176 to 192 s each on 8 vCPUs (AMD EPYC, Intel Xeon).", "HSE06 relaxation, with a search for lower states, in our DFT code, 4 runs (64 atoms): 109 to 400 s each on 8 vCPUs (AMD EPYC, Intel Xeon).", "HSE06 band edges of the host in our DFT code, 2 runs (16 atoms): 18 to 26 s each on 16 vCPUs (AMD EPYC).", "HSE06 relaxation of the host's own cell in our DFT code (16 atoms): 64 s on 8 vCPUs (Intel Xeon).", "DD-RSH-CAM single point, with a search for lower states, in our DFT code, 2 runs (64 atoms): 337 to 532 s each on 8 vCPUs (AMD EPYC, Intel Xeon).", "DD-RSH-CAM relaxation, with a search for lower states, in our DFT code, 4 runs (64 atoms): 144 to 1,032 s each on 8 vCPUs (AMD EPYC, Intel Xeon).", "DD-RSH-CAM band edges of the host in our DFT code, 2 runs (16 atoms): 22 to 32 s each on 16 vCPUs (AMD EPYC).", "DD-RSH-CAM relaxation of the host's own cell in our DFT code (16 atoms): 215 s on 8 vCPUs (Intel Xeon).", "HSE06 single point of a reference in our DFT code, 2 runs (2 atoms): 16 to 28 s each on 8 vCPUs (AMD EPYC).", "r²SCAN+rVV10 single point, with a search for lower states, in our DFT code, 3 runs (64 atoms): 96 to 136 s each on 8 vCPUs (AMD EPYC, Intel Xeon).", "r²SCAN+rVV10 single point of a reference in our DFT code, 2 runs (2 atoms): 3 to 7 s each on 8 vCPUs (AMD EPYC, Intel Xeon)."]}